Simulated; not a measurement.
{"formula": "La3Ce2PuN6", "space_group": "C2/m", "property": "orbital make-up of the electronic states", "method": {"name": "r²SCAN, with Löwdin's projections of the states", "program": "our DFT code", "known_error": "In our tests on 61 crystals, our DFT code and VASP agreed within 0.05 eV on a centre and 1 point on a share nine times in ten, but another choice of orbitals often changes a share by 10 to 60% of itself, and typically moves a centre by 0.1 eV, or by 0.3 for an early metal's d and 0.7 for a metal's p."}, "notes": ["Our DFT code projects the states on free atoms' orbitals, made orthogonal by Löwdin's method, and our own script averages over energy, so counts and shares are approximate.", "A shell's centre is the mean energy of the middle 80% of its filled states, over all its element's atoms, and its marks are the means around their 10% and 90% points. Its count includes its share of the bonds, so a formally empty shell has one too.", "What a shell has below the lowest energy that is counted, as in the 2s bands of N, O and F, is left out, so its count can be short.", "Energies are from the Fermi level, and states are counted down to −12 eV. A shell may have gaps between its marks, so its centre is a mean and needn't be a level. Weight in a distant band can pull a mark far out, and the centre too.", "In reality the 5f states of Pu are much changed by spin–orbit coupling and by correlation, which are left out, so their figures are only a rough guide.", "Densities of states are of both spins, and are converged to about 5%, except beside narrow peaks and in dips. Those at the Fermi level are averaged over about 0.1 eV, so beside a steep edge they take in its tail.", "The rest of the states lies in shells that aren't named, such as most elements' outer s, or in no orbital, as between the atoms. Most metals' empty p shells aren't projected on, so their neighbours' counts and shares take in part of that weight.", "The d shells of La, Ce and Pu are wide enough to take in part of the neighbours' states, so their weight in the filled states and at the Fermi level can be too high.", "The f shell of La is empty in the free atom, so its count is mixed in from other states, and its weight in the filled states and at the Fermi level depends much on the projection.", "These states are calculated without spin–orbit coupling, which would split Ce 4f.", "The remaining notes are on the crystal's structure and ground state.", "r²SCAN leaves the 4f electron of trivalent Ce at the Fermi level, which can make an insulator a metal. A partly filled 4f shell has several states in r²SCAN, and a calculation can end in one that is up to 0.1 eV per atom above the lowest.", "A partly filled 5f shell has several states in r²SCAN, and a calculation can end in one that is up to 0.1 eV per atom above the lowest, with another gap and another ranking of the magnetic orders. In our tests, r²SCAN's volumes for metals with moments on plutonium ran from 6% too small to 10% too large.", "The ground state's moments on plutonium are the spins alone, without the orbital moments that spin–orbit coupling brings. The real moments on plutonium, and their order, may be quite different, and in many such metals they vanish.", "DFT can miss strong correlation in the 5f bands of plutonium, so the real states at the Fermi level may be quite different.", "r²SCAN can give a metal moments that are too large, or that the real one lacks, and can choose the wrong order."], "caution": "The crystal's structure or ground state is in some doubt; see the notes after the results.", "structure": {"cell": {"a": 6.293, "b": 10.904, "c": 6.334, "beta": 109.35}, "sites": [["La", "2a", 0, 0, 0], ["La", "4g", 0, 0.3335, 0], ["Ce", "4h", 0, 0.167, 0.5], ["Pu", "2d", 0, 0.5, 0.5], ["N", "4i", 0.2469, 0, 0.7298], ["N", "8j", 0.2397, 0.3349, 0.7271]], "relaxed_in": "r²SCAN", "starting_structure": "a calculated one from the Alexandria database"}, "values": {"filled_shells": {"La 5d": {"electrons_per_atom": 1.5, "centre_eV": -2.44, "lower_mark_eV": -3.8, "upper_mark_eV": -0.4}, "La 4f": {"electrons_per_atom": 0.2, "centre_eV": -2.34, "lower_mark_eV": -3.5, "upper_mark_eV": -0.7}, "Ce 5d": {"electrons_per_atom": 1.6, "centre_eV": -2.75, "lower_mark_eV": -3.9, "upper_mark_eV": -0.9}, "Ce 4f": {"electrons_per_atom": 1.0, "centre_eV": -1.16, "lower_mark_eV": -2.9, "upper_mark_eV": -0.1}, "Pu 6d": {"electrons_per_atom": 1.6, "centre_eV": -2.83, "lower_mark_eV": -3.8, "upper_mark_eV": -1.3}, "Pu 5f": {"electrons_per_atom": 5.0, "centre_eV": -1.41, "lower_mark_eV": -2.8, "upper_mark_eV": -0.5}, "N 2p": {"electrons_per_atom": 3.9, "centre_eV": -2.67, "lower_mark_eV": -3.7, "upper_mark_eV": -1.7}}, "states_at_the_fermi_level_per_eV_per_atom": 0.55, "mean_states_per_eV_per_atom_in_ranges_from_the_fermi_level": {"−1.5 to 0 eV": 0.43, "−0.3 to 0 eV": 0.54, "0 to 0.3 eV": 0.66, "0 to 1.5 eV": 1.71}, "shares_at_the_fermi_level_percent": {"Ce 4f": 48, "Pu 5f": 20, "La 5d": 18, "Ce 5d": 6, "N 2p": 3, "Pu 6d": 3, "La 4f": 2, "the rest": 1}, "states_at_the_fermi_level_per_eV_per_atom_of_its_element": {"La 5d": 0.4, "La 4f": 0.045, "Ce 5d": 0.2, "Ce 4f": 1.58, "Pu 6d": 0.17, "Pu 5f": 1.31, "N 2p": 0.037}}, "ground_state": {"method": "r²SCAN", "program": "our DFT code", "energy_above_hull_meV_per_atom": 12, "magnetic_order": "ferromagnetic", "kind_of_order_is_decided_in_this_method": false}, "notes_on_the_results": {"notes": ["Within 1.5 eV of the Fermi level the density of states, per eV and atom and averaged over about 0.1 eV, is highest (3.59) at +1.05 eV. It stays above half of that from +0.73 to +1.28 eV. Within 1.5 eV of the Fermi level it is lowest (0.091) at −0.75 eV.", "The remaining notes are on the crystal's structure and ground state.", "The magnetic order is undecided, since an order that lay near or below parallel spins in rougher runs has no final run on this structure.", "A distortion to a lower symmetry shifts atoms by up to 0.02 Å, which is averaged out in the structure that is given."]}, "run_times": {"this_property": ["Our DFT code, r²SCAN single point with density of states (24 atoms, 144 k-points, 847-point k-mesh for the density of states, spin-polarised): 17 min on 16 vCPUs (Intel Xeon)."]}}